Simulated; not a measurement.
{"formula": "Cu2Mg3Si4O14", "space_group": "C2/c", "property": "relaxed structure and formation energy", "method": {"name": "r²SCAN", "program": "dft", "known_error": "On oxides and halides in our tests, it missed measured formation enthalpies by 0.07 eV per atom and volumes by 1% on average. Its competing phases and elements may have used any of our builds. Put on one zero, their energies agreed within 0.13 meV per atom in nine of ten, but about one magnetic run in fifty ended in another state."}, "notes": ["A learned potential took the relaxation's first steps, and DFT finished it. No distortion of lower symmetry was looked for, except any that an order of spins or orbitals brings, so the crystal may be unstable against one.", "The hull is built from a list of measured and predicted phases of these elements, in the same method. Most of those were relaxed by a learned potential and then loosely by DFT, which in a few left the potential's cell as it was.", "In our tests the cohesive energies of 22 transition metals missed by 0.4 eV per atom on average, and a compound carries its elements' errors in proportion.", "A label such as Cu1 counts that element's sites, in the structure's order.", "The formation energy is relative to fcc Cu, hcp Mg, diamond Si and O₂ molecules.", "Our list of phases has no other structure of this formula, so none was compared.", "The relaxed crystal is itself among the listed phases, one from the Materials Project.", "In our tests on oxides and fluorides of Cu or Ag that is beyond divalent, the gap in r²SCAN was typically 45 to 65% narrower than HSE06's, which may itself be too wide."], "structure": {"cell": {"a": 16.966, "b": 7.572, "c": 9.881, "beta": 125.06}, "sites": [["Cu", "4a", 0, 0, 0], ["Cu", "4e", 0, 0.218, 0.25], ["Mg", "4e", 0, 0.6032, 0.25], ["Mg", "8f", 0.1617, 0.0963, 0.8742], ["Si", "8f", 0.1175, 0.3716, 0.6045], ["Si", "8f", 0.1822, 0.2536, 0.1939], ["O", "8f", 0.047, 0.4039, 0.4068], ["O", "8f", 0.0642, 0.0498, 0.4065], ["O", "8f", 0.0712, 0.2569, 0.6811], ["O", "8f", 0.1155, 0.0924, 0.1867], ["O", "8f", 0.1462, 0.4452, 0.2114], ["O", "8f", 0.1947, 0.2695, 0.0467], ["O", "8f", 0.2144, 0.2866, 0.6331]], "relaxed_in": "r²SCAN", "before_relaxation": {"source": "a calculated one from the Alexandria database", "space_group": "C2/c", "cell": {"a": 17.195, "b": 7.674, "c": 10.035, "beta": 125.1}, "sites": [["Cu", "4a", 0, 0, 0], ["Cu", "4e", 0, 0.2178, 0.25], ["Mg", "4e", 0, 0.6009, 0.25], ["Mg", "8f", 0.1603, 0.0989, 0.8707], ["Si", "8f", 0.1177, 0.3745, 0.6043], ["Si", "8f", 0.1824, 0.2503, 0.1925], ["O", "8f", 0.0479, 0.4044, 0.4072], ["O", "8f", 0.0643, 0.0495, 0.4062], ["O", "8f", 0.0718, 0.2619, 0.682], ["O", "8f", 0.1166, 0.0894, 0.1877], ["O", "8f", 0.1455, 0.4411, 0.2075], ["O", "8f", 0.1951, 0.2644, 0.0466], ["O", "8f", 0.2145, 0.2882, 0.6345]]}}, "values": {"formation_energy_eV_per_atom": -2.428, "energy_above_hull_meV_per_atom": 104, "cohesive_energy_eV_per_atom": 5.53, "band_gap_eV": 0.74, "gap_is_direct": false, "least_direct_gap_eV": 0.77, "density_g_per_cm3": 3.43, "volume_Å3_per_atom": 11.29, "magnetic_order": "none", "dimensions_of_bonding": 3, "is_polar": false, "nearest_neighbours_Å": {"Si–O": 1.59, "Cu–O": 1.81, "Mg–O": 1.96}, "neighbours": {"Cu1": "6 O (2 at 1.83, 2 at 1.89 and 2 at 2.44 Å)", "Cu2": "6 O (2 at 1.81, 2 at 1.90 and 2 at 2.56 Å) [CuO₄ square, angles 84 to 93°]", "Mg1": "4 O (2 at 1.97 and 2 at 2.00 Å) [MgO₄, with angles of 80, 101, 116 and 129°]", "Mg2": "5 O at 1.96 to 2.32 Å", "Si1 and Si2": "4 O at 1.59 to 1.64 Å [SiO₄ tetrahedron, angles 101 to 118°]", "O1": "1 Si at 1.62 Å, 1 Cu at 1.90 Å and 1 Mg at 1.97 Å", "O2": "2 Cu at 1.81 and 1.83 Å (110° apart) and 1 Mg at 2.16 Å", "O3": "1 Si at 1.62 Å, 2 Mg at 2.00 and 2.03 Å and 1 Cu at 2.44 Å", "O4": "1 Si at 1.64 Å, 2 Cu at 1.89 and 2.56 Å and 1 Mg at 2.10 Å", "O5 and O7": "2 Si at 1.62 to 1.64 Å (129 to 133° apart)", "O6": "1 Si at 1.59 Å and 2 Mg at 1.96 and 2.32 Å"}, "shortest_distances_of_other_pairs_Å": {"Cu–Mg": 2.92, "Si–Si": 2.94, "Cu–Cu": 2.97, "Mg–Si": 3.06, "Cu–Si": 3.09, "Mg–Mg": 3.22}, "lowest_mixture_of_other_formulas": [{"formula": "MgSiO3", "space_group": "P2_1/c", "share_of_atoms": 0.652, "formation_energy_eV_per_atom": -3.069, "structure_is_from": "the Materials Project"}, {"formula": "Cu3O4", "space_group": "P2_1/c", "share_of_atoms": 0.203, "formation_energy_eV_per_atom": -0.668, "structure_is_by_analogy": true}, {"formula": "SiO2", "space_group": "P3_221", "share_of_atoms": 0.13, "formation_energy_eV_per_atom": -3.021, "structure_is_from": "the Materials Project"}, {"formula": "O2", "space_group": "C2/m", "share_of_atoms": 0.015, "formation_energy_eV_per_atom": -0.028, "structure_is_from": "the Materials Project"}], "energy_above_that_mixture_meV_per_atom": 104}, "notes_on_the_results": {"notes": ["Through its 6 O, Cu1 shares edges with 2 Cu and 2 Mg, and corners with 4 Mg and 4 Si. Through its 6 O, Cu2 shares edges with 2 Cu and 3 Mg, and corners with 4 Si. Through its 4 O, Mg1 shares an edge with 1 Cu, and corners with 2 Cu, 2 Mg (Mg–O–Mg 106°) and 4 Si. Through its 5 O, Mg2 shares edges with 2 Cu and 1 Mg, and corners with 1 Cu, 1 Mg (Mg–O–Mg 106°) and 4 Si. Through its 4 O, each Si shares corners with 2 Cu, 3 Mg and 2 Si (Si–O–Si 129 to 133°).", "No lower state came from starting with parallel or opposed spins.", "The band gap is indirect, from the zone-boundary point k = (0.5, 0.5, 0) to Γ. The least direct gap lies at Γ. Here k is in the reciprocal axes of the conventional cell."]}, "run_times": {"relaxation_and_ground_state": ["The learned potential PET-MAD, first guess at the structure, which DFT may not use (46 atoms): 17 s on 4 vCPUs (AMD EPYC).", "r²SCAN single point, 5 runs (46 atoms): from 4 s (24 k-points, light settings) to 39 s (128 k-points) on 16 vCPUs, summing to 1.8 min.", "r²SCAN relaxation (46 atoms, 36 k-points, 6 steps): 20 s on 16 vCPUs (Intel Xeon).", "r²SCAN single point with band energies, 2 runs (46 atoms, 48 k-points): 12 s (bands at 24 k-points) and 20 s (bands at 91 k-points) on 16 vCPUs (AMD EPYC).", "Together these used 43 vCPU-minutes."]}}